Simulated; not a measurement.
{"material": "La4C2Cl5", "space_group": "Immm (71)", "method": "Plane-wave PAW DFT in our DFT code, on a perfect, fully ordered crystal, which may really be disordered, or stable only at another pressure or temperature. The main method, r²SCAN, relaxed it at 0 K within its space group, and searched its primitive cell for a lower electronic or magnetic state. Its Fermi surface is in r²SCAN, PBEsol, LAK (the meta-GGA of Lebeda, Aschebrock and Kümmel), HSE06 and r²SCAN with spin–orbit coupling, all from that structure and any moments, with no further search. Spin–orbit coupling is left out unless it's named. The interpolated bands were cut into sheets at a row of energies, for a thermal mean at 295 K, and Chambers's formula was summed over the electrons' semiclassical orbits on them, without magnetic breakdown. Except in any section on phonons, the scattering isn't calculated. Every state is assumed to have either the same mean free path λ or the same relaxation time, whose size then cancels from the weak-field Hall coefficient. In r²SCAN with spin–orbit coupling the sheets are the program's coarser ones, since the run with the usual ones failed. The Hall tensors for assumed scattering in r²SCAN, PBEsol, LAK, HSE06 and r²SCAN with spin–orbit coupling, at 295 and 0 K, and any bands' parts of them, come instead from further runs, in which our own code summed the weak-field limit of Chambers's formula over the sheets' triangles, with no orbits. Those sheets were cut at the usual accuracy. In r²SCAN, PBEsol, LAK, HSE06 and r²SCAN with spin–orbit coupling that sum took a denser row of energies, since its terms change sharply with energy.", "definitions": "The Hall tensor R is that of E = (R B) × J, and is negative for electrons. Its mean is a third of its trace. The Hall density is 1/|eR|, from that mean, and counts the carriers only for a single round pocket. ρλ is the resistivity times an equal path, and its mean is that of the mean conductivity. The Hall mobility is the size of the mean R over the mean resistivity, so in an anisotropic metal it mixes directions. It's left out where the anisotropy is extreme, or puts it above the mobility for every choice of axes. The ballistic conductance is per area of the named plane. x lies along a, y in the plane of a and b, and z at right angles to both.", "tests": "Our tests, as shares of a Hall tensor's largest component (or of 0.5e-10 m³/C, if that is more), for assumed scattering: in the main method, finer meshes and sheets moved about 4,000 metals' tensors at 0 K by a median 0.3%, about one in 100 by over 10%, and the worst by 56%. Our own sum over the triangles stands in for the orbits where the usual sheets failed, where ρλ differs over tenfold between directions, or where the tensors at 0 and 295 K lie very far apart. In PBEsol, VASP with BoltzTraP2 repeated 131 cells of up to 8 atoms within a median 2.5% for equal paths and 5% for equal times, though a tenth were over about 20% off, and the worst 73%. The finer settings moved the mean transverse magnetoresistance at 100 T nm by a median 0.3% of itself and up to 20%, where it's over 0.001%. HSE06's k-mesh is twice as coarse as the others', and neither it nor the phonons' meshes were tested.", "lab_check": "Our Hall coefficients missed their lab check, which was fixed beforehand for equal paths. In 15 nonmagnetic compounds at room temperature, two of them silicides and none an aluminide, the main method's differed from the measured ones by a median 59%, with one sign wrong, and 5 of 14 elements' signs were wrong too. For equal times the compounds' differed by 57%, with no sign wrong. With the phonons' own scattering they differed by 39%, with no sign wrong, in the 14 that gave a value. Most of the measurements are of films or were read off figures, and three doubtful ones were left out. Other studies of three of our worst misses, which we looked for only afterwards, differ from those used by up to tenfold and lie nearer to ours, so these figures may overstate our errors up to twofold.", "doubts": ["Dispersion may matter to its structure, and was left out, so any weakly bound layers or chains may lie too far apart.", "Some of these results are doubtful; see the notes after them."], "with_the_phonons'_scattering": "Its phonons weren't calculated, so its stability is unchecked too.", "Hall_coefficient_at_295_K_for_assumed_scattering_1e-10_m3_C": {"r²SCAN": {"equal_mean_free_paths": {"field along a": 32.4, "field along b": -31.7, "field along c": -11.4, "mean": -3.54}, "equal_relaxation_times": {"field along a": -35.1, "field along b": -21.4, "field along c": -20.3, "mean": -25.6}}, "PBEsol": {"equal_mean_free_paths": {"field along a": 45.5, "field along b": -40.3, "field along c": -14.2, "mean": -3.02}, "equal_relaxation_times": {"field along a": -29.6, "field along b": -21.7, "field along c": -20.4, "mean": -23.9}}, "LAK": {"equal_mean_free_paths": {"field along a": 12.7, "field along b": -24.3, "field along c": -9.56, "mean": -7.07}, "equal_relaxation_times": {"field along a": -41.2, "field along b": -21.0, "field along c": -20.3, "mean": -27.5}}, "HSE06": {"equal_mean_free_paths": {"field along a": 58.0, "field along b": -37.4, "field along c": -13.3, "mean": 2.47}, "equal_relaxation_times": {"field along a": -35.8, "field along b": -20.1, "field along c": -20.0, "mean": -25.3}}, "r²SCAN with spin–orbit coupling": {"equal_mean_free_paths": {"field along a": 32.9, "field along b": -31.6, "field along c": -11.3, "mean": -3.35}, "equal_relaxation_times": {"field along a": -35.0, "field along b": -21.3, "field along c": -20.2, "mean": -25.5}}}, "its_mean_for_equal_paths": {"sign": "The methods disagree on its sign.", "range_across_methods_1e-10_m3_C": 9.54, "as_percent_of_their_mean_size": 250.0, "equal_times_give_the_opposite_sign_in": ["HSE06"]}, "from_that_mean": {"r²SCAN": {"sign": "as of electrons", "Hall_density_1e22_per_cm3": 1.76, "Hall_density_per_atom": 0.442}, "LAK": {"sign": "as of electrons", "Hall_density_1e22_per_cm3": 0.883, "Hall_density_per_atom": 0.221}, "r²SCAN with spin–orbit coupling": {"sign": "as of electrons", "Hall_density_1e22_per_cm3": 1.86, "Hall_density_per_atom": 0.467}}, "by_band_in_r²SCAN_for_equal_paths": {"about": "The bands near the Fermi level, upwards in energy, but for those with next to no part. Two that a screw axis sticks together on a face of the zone count as one.", "bands": [{"percent_of_the_conductivity": 51.7, "part_of_the_mean_Hall_coefficient_1e-10_m3_C": 0.038}, {"percent_of_the_conductivity": 48.3, "part_of_the_mean_Hall_coefficient_1e-10_m3_C": -3.55}, {"percent_of_the_conductivity": 0.0, "part_of_the_mean_Hall_coefficient_1e-10_m3_C": -0.026}]}, "magnetoresistance": {"about": "The rise of the resistivity in a field, in % and to no finer than 0.001, for equal paths. It depends only on the field times the path. A mean is over fields and currents along x, y and z. These values have no lab check.", "transverse_mean": {"r²SCAN": {"100 T nm": 0.88, "1000 T nm": 52.0}, "PBEsol": {"100 T nm": 1.0, "1000 T nm": 53.0}, "LAK": {"100 T nm": 0.83, "1000 T nm": 52.0}, "HSE06": {"100 T nm": 0.93, "1000 T nm": 54.0}, "r²SCAN with spin–orbit coupling": {"100 T nm": 0.95, "1000 T nm": 54.0}}, "longitudinal_mean": {"r²SCAN": {"100 T nm": 0.4, "1000 T nm": 8.0}, "PBEsol": {"100 T nm": 0.5, "1000 T nm": 8.3}, "LAK": {"100 T nm": 0.35, "1000 T nm": 8.0}, "HSE06": {"100 T nm": 0.46, "1000 T nm": 9.2}, "r²SCAN with spin–orbit coupling": {"100 T nm": 0.54, "1000 T nm": 9.8}}, "in_r²SCAN_at_100_T_nm": {"field along x": {"current along x": 0.0, "current along y": 0.039, "current along z": 0.86}, "field along y": {"current along x": 0.04, "current along y": 0.064, "current along z": 2.7}, "field along z": {"current along x": 0.17, "current along y": 1.5, "current along z": 1.1}}}, "Fermi_surface": {"r²SCAN": {"rho_lambda_1e-16_ohm_m2": {"along a": 24.7, "along b": 221.0, "along c": 3470.0, "mean": 66.3}, "mean_speed_1e5_m_s": 4.34, "ballistic_conductance_1e15_S_m2": {"(001)": 0.0105, "(100)": 0.213, "(010)": 0.0631, "(110)": 0.191, "(101)": 0.208, "(011)": 0.0576, "(111)": 0.187}}, "PBEsol": {"rho_lambda_1e-16_ohm_m2": {"along a": 25.3, "along b": 202.0, "along c": 2510.0, "mean": 67.0}, "mean_speed_1e5_m_s": 4.16, "ballistic_conductance_1e15_S_m2": {"(001)": 0.0118, "(100)": 0.209, "(010)": 0.0657, "(110)": 0.188, "(101)": 0.204, "(011)": 0.06, "(111)": 0.184}}, "LAK": {"rho_lambda_1e-16_ohm_m2": {"along a": 24.4, "along b": 235.0, "along c": 3900.0, "mean": 65.9}, "mean_speed_1e5_m_s": 4.39, "ballistic_conductance_1e15_S_m2": {"(001)": 0.0101, "(100)": 0.215, "(010)": 0.0615, "(110)": 0.193, "(101)": 0.21, "(011)": 0.0561, "(111)": 0.189}}, "HSE06": {"rho_lambda_1e-16_ohm_m2": {"along a": 24.4, "along b": 267.0, "along c": 3680.0, "mean": 66.7}, "mean_speed_1e5_m_s": 5.29, "ballistic_conductance_1e15_S_m2": {"(001)": 0.00997, "(100)": 0.214, "(010)": 0.0571, "(110)": 0.192, "(101)": 0.209, "(011)": 0.0521, "(111)": 0.188}}, "r²SCAN with spin–orbit coupling": {"rho_lambda_1e-16_ohm_m2": {"along a": 24.7, "along b": 222.0, "along c": 3300.0, "mean": 66.2}, "mean_speed_1e5_m_s": 4.34, "ballistic_conductance_1e15_S_m2": {"(001)": 0.0106, "(100)": 0.213, "(010)": 0.0629, "(110)": 0.191, "(101)": 0.208, "(011)": 0.0574, "(111)": 0.188}}}, "at_0_K": {"Hall_coefficient_1e-10_m3_C": {"r²SCAN": {"equal_mean_free_paths": {"field along a": 17.1, "field along b": -0.524, "field along c": -0.035, "mean": 5.52}, "equal_relaxation_times": {"field along a": -31.0, "field along b": -20.7, "field along c": -19.8, "mean": -23.8}}, "PBEsol": {"equal_mean_free_paths": {"field along a": 188.0, "field along b": -63.3, "field along c": -10.1, "mean": 38.2}, "equal_relaxation_times": {"field along a": -14.6, "field along b": -22.2, "field along c": -19.9, "mean": -18.9}}, "LAK": {"equal_mean_free_paths": {"field along a": -16.7, "field along b": 0.46, "field along c": 0.029, "mean": -5.4}, "equal_relaxation_times": {"field along a": -40.0, "field along b": -20.4, "field along c": -19.9, "mean": -26.8}}, "HSE06": {"equal_mean_free_paths": {"field along a": 33.8, "field along b": -0.851, "field along c": -0.067, "mean": 11.0}, "equal_relaxation_times": {"field along a": -31.2, "field along b": -19.7, "field along c": -19.6, "mean": -23.5}}, "r²SCAN with spin–orbit coupling": {"equal_mean_free_paths": {"field along a": 16.4, "field along b": -0.5, "field along c": -0.033, "mean": 5.28}, "equal_relaxation_times": {"field along a": -31.0, "field along b": -20.7, "field along c": -19.8, "mean": -23.8}}}, "largest_change_of_a_component_with_finer_meshes_and_sheets_in_r²SCAN": {"equal_mean_free_paths": {"1e-10_m3_C": 1.2, "percent_of_the_largest_component": 7.1}, "equal_relaxation_times": {"1e-10_m3_C": 0.074, "percent_of_the_largest_component": 0.2}}}, "copper_calculated_likewise": {"Hall_coefficient_at_295_K_1e-10_m3_C": {"with_the_phonons'_scattering": {"r²SCAN": -0.399, "PBEsol": -0.389, "RPBE": -0.477}, "equal_mean_free_paths": {"r²SCAN": -0.357, "PBEsol": -0.358, "LAK": -0.35, "HSE06": -0.375}, "equal_relaxation_times": {"r²SCAN": -0.452, "PBEsol": -0.453, "LAK": -0.444, "HSE06": -0.472}}, "transverse_magnetoresistance_at_100_T_nm_percent": {"r²SCAN": 0.027, "PBEsol": 0.027, "LAK": 0.027, "HSE06": 0.028}}, "structure_in_r²SCAN": {"conventional_cell": {"lengths_A": [3.9661, 7.9767, 17.4427], "angles_deg": [90.0, 90.0, 90.0]}, "primitive_vectors_A": [[-1.983, 3.9884, 8.7214], [1.983, -3.9884, 8.7214], [1.983, 3.9884, -8.7214]], "fractional_sites": [["La", 0.2867, 0.0, 0.2867], ["La", 0.7133, 0.0, 0.7133], ["La", 0.3273, 0.3273, 0.0], ["La", 0.6727, 0.6727, 0.0], ["C", 0.4593, 0.4593, 0.0], ["C", 0.5407, 0.5407, 0.0], ["Cl", 0.0, 0.5, 0.5], ["Cl", 0.3938, 0.1678, 0.2259], ["Cl", 0.9419, 0.1678, 0.7741], ["Cl", 0.0581, 0.8322, 0.2259], ["Cl", 0.6062, 0.8322, 0.7741]]}, "notes_on_the_results": {"doubts": ["For a field along at least one axis, the Hall coefficient's sign depends on the scattering.", "At 0 K, finer settings move r²SCAN's Hall tensor for equal paths by over 5% of its largest component.", "In r²SCAN its ρλ differs 140-fold between directions, so a polycrystal's Hall coefficient can lie far from this mean.", "In r²SCAN, PBEsol, LAK, HSE06 and r²SCAN with spin–orbit coupling it conducts so poorly in some direction that the Hall components with the current or the Hall voltage along it, and so their mean, may be numerically unsure."]}, "run_times": ["relaxation of the crystal in our DFT code, with no result as it ran out of memory: 1,276 s on 32 vCPUs (AMD EPYC).", "r²SCAN relaxation of the crystal, with a search for lower electronic states, in our DFT code (11 atoms): 125 s on one H100.", "r²SCAN Fermi sheets at 295 K, with their orbits in a magnetic field, in our DFT code (11 atoms): 130 s on 16 vCPUs (Intel Xeon).", "r²SCAN Fermi sheets at 0 K, with their orbits in a magnetic field, in our DFT code, 2 runs (11 atoms): 119 to 599 s each on 16 vCPUs (Intel Xeon).", "PBEsol Fermi sheets at 295 K, with their orbits in a magnetic field, in our DFT code (11 atoms): 133 s on 16 vCPUs (AMD EPYC).", "PBEsol Fermi sheets at 0 K, with their orbits in a magnetic field, in our DFT code (11 atoms): 63 s on 16 vCPUs (AMD EPYC).", "LAK Fermi sheets at 295 K, with their orbits in a magnetic field, in our DFT code (11 atoms): 122 s on 16 vCPUs (AMD EPYC).", "LAK Fermi sheets at 0 K, with their orbits in a magnetic field, in our DFT code (11 atoms): 384 s on 16 vCPUs (Intel Xeon).", "HSE06 Fermi sheets at 295 K, with their orbits in a magnetic field, in our DFT code (11 atoms): 816 s on 16 vCPUs (Intel Xeon).", "HSE06 Fermi sheets at 0 K, with their orbits in a magnetic field, in our DFT code (11 atoms): 1,550 s on 16 vCPUs (Intel Xeon).", "r²SCAN with spin–orbit coupling Fermi sheets at 295 K, with their orbits in a magnetic field, in our DFT code, in which at least one calculation stopped for want of memory: 443 s on 16 vCPUs (Intel Xeon).", "r²SCAN with spin–orbit coupling Fermi sheets at 295 K, with their orbits in a magnetic field, in our DFT code (11 atoms): 691 s on 16 vCPUs (Intel Xeon Platinum 8259CL).", "r²SCAN with spin–orbit coupling Fermi sheets at 0 K, with their orbits in a magnetic field, in our DFT code, in which at least one calculation stopped for want of memory: 892 s on 16 vCPUs (Intel Xeon Platinum 8259CL).", "r²SCAN with spin–orbit coupling Fermi sheets at 0 K, with their orbits in a magnetic field, in our DFT code (11 atoms): 278 s on 32 vCPUs (Intel Xeon).", "r²SCAN Fermi sheets at 295 K, for the sum over their triangles, in our DFT code, 2 runs (11 atoms): 297 to 391 s each on 16 vCPUs (AMD EPYC, Intel Xeon).", "PBEsol Fermi sheets at 295 K, for the sum over their triangles, in our DFT code, 2 runs (11 atoms): 140 to 346 s each on 16 vCPUs (AMD EPYC).", "LAK Fermi sheets at 295 K, for the sum over their triangles, in our DFT code, 2 runs (11 atoms): 231 to 1,002 s each on 16 vCPUs (AMD EPYC, Intel Xeon).", "HSE06 Fermi sheets at 295 K, for the sum over their triangles, in our DFT code, 2 runs (11 atoms): 1,386 to 3,632 s each on 16 vCPUs (AMD EPYC, Intel Xeon).", "r²SCAN with spin–orbit coupling Fermi sheets at 295 K, for the sum over their triangles, in our DFT code, in which at least one calculation stopped for want of memory, 2 runs: 249 to 315 s each on 16 vCPUs (AMD EPYC, Intel Xeon).", "r²SCAN with spin–orbit coupling Fermi sheets at 295 K, for the sum over their triangles, in our DFT code, 2 runs (11 atoms): 481 to 985 s each on 32 vCPUs (AMD EPYC).", "r²SCAN Fermi sheets at 0 K, for the sum over their triangles, in our DFT code (11 atoms): 218 s on 16 vCPUs (AMD EPYC)."]}